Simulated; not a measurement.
{"formula": "TiTeSe4", "space_group": "P2/m", "property": "spin–orbit splittings at the band edges", "method": {"name": "r²SCAN with spin–orbit coupling", "program": "dft", "known_error": "In our tests on 11 semiconductors with no atom heavier than tellurium, r²SCAN's split-off energies were typically 5% under the measured ones (in Carrier and Wei, arXiv:cond-mat/0403409), while its gaps are usually too narrow, and its spin splittings have had only one test against measurement (Sakano et al., arXiv:1205.3005)."}, "notes": ["The bands, and so the gap, were made self-consistent with spin–orbit coupling, with no atom moved.", "The crystal has an inversion, which with time reversal keeps every level twofold, so no band's spins are split.", "Coordinates of k are in the reciprocal axes of the conventional cell."], "caution": "The crystal's structure or ground state is in some doubt; see the notes after the results.", "values": {"r²SCAN_gap_without_the_coupling_eV": 0.24, "r²SCAN_gap_with_the_coupling_eV": 0.18, "valence_top_at": "zone-boundary point k = (0, 0, 0.5)", "conduction_bottom_at": "zone-boundary point k = (0, 0.5, 0)", "valence_spin_splitting_meV": 0, "valence_spin_splitting_coefficient_α_eV_Å": 0, "conduction_spin_splitting_meV": 0, "conduction_spin_splitting_coefficient_α_eV_Å": 0}, "structure": {"cell": {"a": 6.051, "b": 3.739, "c": 6.671, "beta": 91.21}, "sites": [["Ti", "1a", 0, 0, 0], ["Te", "1f", 0, 0.5, 0.5], ["Se", "2m", 0.2588, 0, 0.3105], ["Se", "2n", 0.246, 0.5, 0.8522]], "relaxed_in": "r²SCAN+rVV10", "starting_structure": "a calculated one from the Alexandria database"}, "ground_state": {"method": "r²SCAN+rVV10", "program": "dft", "energy_above_hull_meV_per_atom": 27, "magnetic_order": "none"}, "notes_on_the_results": {"notes": ["Without the coupling, the valence edge at the zone-boundary point k = (0, 0, 0.5) has three levels within 739 meV. With it, the second pair of levels there lies 590 meV lower than the first, and the third 904 meV lower. The closest fit to one threefold level has a split-off energy of 388 meV. That doesn't count as a value, since levels so far apart may be unrelated, and fit by chance.", "Without the coupling, the conduction edge isn't a threefold level that lies clear of the other bands, so it gets no split-off energy.", "The remaining notes are on the crystal's structure and ground state.", "In r²SCAN+rVV10, a gap as narrow as this crystal's is often half the real one, or less."]}, "run_times": {"this_property": ["r²SCAN single point, 2 runs (6 atoms): 6 s (60 k-points) and 12 s (240 k-points) on 4 vCPUs (AMD EPYC).", "r²SCAN single point with band energies (6 atoms, 144 k-points, bands at 229 k-points): 7 s on 16 vCPUs (AMD EPYC).", "r²SCAN single point with band energies (6 atoms, 144 k-points, bands at 45 k-points): 9 s on 4 vCPUs (AMD EPYC).", "r²SCAN+SOC single point with band energies (6 atoms, 90 k-points, with a search for the band edges over many further k-points): 8 s on 16 vCPUs (AMD EPYC).", "Together these used 5.8 vCPU-minutes."]}}